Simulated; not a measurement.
{"step": "Al(CH3CH(CH2)CH3)2(Cp)* → Al(CH3CH(CH2)CH3)(Cp)* + CH3CH(CH2)CH3*", "abbreviations": {"CH3CH(CH2)CH3": "isobutyl, C4H9", "Cp": "cyclopentadienyl, C5H5"}, "face": "RuAl(100)", "about": "Part of a network of reactions for the thermal atomic layer deposition of RuAl on itself. The slab was cut from the crystal at rev-vdW-DF2's lattice (a = 2.993 Å), and is 8.8 Å thick, with its lowest 57% of atoms held and Al outermost. In rev-vdW-DF2 it had the lowest surface energy of 8 endings of 5 low-index faces that aren't polar, each in its smallest cell, at chemical potentials midway between those of the film's equilibria with its two neighbouring solids. In rev-vdW-DF2's tests of this slab with Cl, CO and an adatom, a finer k-mesh than the energies' moved an energy of adsorption by up to 0.02 eV (0.9%), a wider cell (where the site was the same) by 0.02 eV (0.9%), and more held layers by 0.02 eV (1.2%), where the percentages are of those energies' mean size.", "method": "Plane-wave PAW DFT in our DFT code. rev-vdW-DF2 made the structures and vibrations, from starts that learned potentials proposed, and r²SCAN+rVV10, optB88-vdW and RPBE are single points on those structures. optB88-vdW is close kin to rev-vdW-DF2, so their agreement shows little, and RPBE has no dispersion, so it binds large fragments too weakly. A star marks what is adsorbed. Each fragment is alone in its cell on a clean face, where a film that grows is crowded and rough. Energies are electronic, with no zero-point energy unless they say so. The slab is Al72Ru54, with its lowest 72 atoms held, in a cell of 1.61 nm² by 30 Å, with a dipole correction. Its k-mesh is 2×2 shifted for structures and 3×3 for energies, which are extrapolated from a Gaussian smearing of 0.2 eV. Each energy had a search for lower electronic states. rev-vdW-DF2's also tested for a magnet, and the other methods have spin only where it found one. Wavenumbers are with the slab held still, so by the reduced mass the stretch of a bond to one of its atoms is too low, by up to about half where that atom is much the lighter. Reactants and products are each at their lowest found, and apart, from runs that aren't among those timed here. Free molecules and solids were relaxed in rev-vdW-DF2 too, in cells and meshes of their own, and each method has one cutoff for them and the slab. Atoms count as bonded within 1.22 times the sum of their covalent radii plus 0.1 Å, and hollows of different stacking aren't told apart.", "search": "The learned potential PET-MAD began 18 scans and 40 guesses with the bonds half made, and refined the lowest, which it also tried at 24 other places. Another learned potential climbed from 32 copies of the lowest tops. DFT tried 3 of the lowest paths, and a lower one may exist. Moves between sites and conformers are taken to be faster than the step. One calculator jumped between all these structures, which is the likely cause of any warning on its trajectory's energy.", "known_errors": ["Against 15 barriers of small molecules on Ru, Rh, Ir and NiAl, derived from measurements (three are those of functionals that match molecular beams, one of them RPBE), the mean absolute error was 0.41 eV (46% of the mean size) in rev-vdW-DF2, 0.50 (55%) in r²SCAN+rVV10, 0.35 (39%) in optB88-vdW and 0.16 (18%) in RPBE. On average rev-vdW-DF2 put the 7 from the gas 0.56 eV (77%) too low, the 5 splittings on the surface 0.29 eV (31%) too low and the 3 recombinations 0.28 eV (22%) too high. In rev-vdW-DF2, 29 differences between them of over 0.2 eV (0.87 on average) were 58% off, and 86% had the right sign. So rev-vdW-DF2 missed our pass mark (0.2 eV and 25%, with differences under 50% off and 85% right in sign). RPBE met it. Trends between faces are barely tested. No measured case had a halogen, a precursor or a large ligand, or was on Mo or a silicide.", "In all 26 whole reactions that were checked against tabulated enthalpies (of metal halides, carbonyls and RuO₄), all four methods put the way from the gaseous precursor to the film too far uphill, by a mean 1.6 to 1.9 eV a molecule (47% to 57% of the mean size). Their spread doesn't show this error, and how it's shared among the steps is unknown.", "A random 162 steps were searched again on PET-MAD alone, about three times as hard and from another seed. In rev-vdW-DF2 its top was over 0.1 eV lower (about 14% of a typical barrier) in 24, and that much higher in 11. Only 10 of the lower ones were converged saddles that lead to the products, and those were at most 0.5 eV lower.", "As a test of the program alone, VASP made r²SCAN+rVV10 single points on the same structures for 1099 steps of smaller fragments without spin. Its barriers differed from our DFT code's by a mean 0.004 eV (0.6% of their mean size), and by at most 0.03."], "outcome": "The top is a saddle that was converged on DFT's forces, with a negative curvature along its mode. DFT relaxations from its two sides gave the structures before and after it. Those could stop at 0.05 eV/Å, so either may be a shelf and no true minimum.", "top_above_the_reactants_eV": {"r²SCAN+rVV10": 0.83, "optB88-vdW": 0.72, "RPBE": 0.69}, "top_above_the_free_molecule_eV": {"r²SCAN+rVV10": -0.96, "optB88-vdW": -1.21, "RPBE": 0.81, "signs": "differ, but only by RPBE's"}, "reaction_energy_eV": {"rev-vdW-DF2": -0.03, "r²SCAN+rVV10": 0.03, "optB88-vdW": 0.01, "RPBE": -0.19, "range": "0.22 eV, of values near zero (0.06 eV without RPBE)", "signs": "too near zero to tell"}, "rates": {"about": "By transition-state theory, at kT/h over the highest in free energy of the top and the two sides, with no tunnelling, diffusion or count of equivalent paths. Where two fragments meet, a constant is per site, and is to be multiplied by both coverages. The adsorbate's atoms vibrate harmonically on a rigid slab, with imaginary modes and those under 50 cm⁻¹ raised to that, which understates the entropy of what is loosely bound.", "°C": [200, 300, 400], "forward": {"rev-vdW-DF2_zero_point_change_to_the_top_eV": -0.02, "rev-vdW-DF2_prefactor_over_the_top_at_300_°C_per_s": "4.7e+12", "log10_rate_constant_per_s": {"rev-vdW-DF2": [5.0, 6.4, 7.3], "r²SCAN+rVV10": [4.0, 5.6, 6.6], "optB88-vdW": [5.2, 6.5, 7.5], "RPBE": [5.5, 6.7, 7.6], "range": [1.5, 1.0], "range_without_RPBE": [1.2, 0.9, 0.9]}}, "backward": {"rev-vdW-DF2_zero_point_change_to_the_top_eV": 0.01, "rev-vdW-DF2_prefactor_over_the_top_at_300_°C_per_s": "1.8e+12", "log10_rate_constant_per_s": {"rev-vdW-DF2": [4.0, 5.4, 6.4], "r²SCAN+rVV10": [3.6, 5.1, 6.1], "optB88-vdW": [4.5, 5.9, 6.8], "RPBE": [2.7, 4.3, 5.5], "range": [1.8, 1.6, 1.3], "range_without_RPBE": [0.9, 0.8, 0.7]}}, "from_the_gas": {"about": "Of an ideal gas that is trapped at every collision, and then either leaves or takes this step, on 15 sites a nm².", "collisions_per_site_and_s_at_10_Pa": [5600.0, 5100.0, 4700.0], "log10_chance_per_collision": {"rev-vdW-DF2": [0.0, 0.0, -0.1], "r²SCAN+rVV10": [0.0, 0.0, -0.5], "optB88-vdW": [0.0, 0.0, 0.0], "RPBE": [-16.1, -14.6, -13.5], "range": [16.1, 14.6, 13.5], "range_without_RPBE": [0.0, 0.0, 0.5]}}}, "in_rev-vdW-DF2": {"apart": {"Al(CH3CH(CH2)CH3)2(Cp)*": "Al to 3 Al and 1 Ru; C to 1 Al (×3)", "Al(CH3CH(CH2)CH3)(Cp)*": "Al to 4 Al and 1 Ru; C to 1 Al (×4)", "CH3CH(CH2)CH3*": "C to 1 Al"}, "along_the_path": {"before": {"eV_against_the_top_on_the_structures_mesh": -0.73, "parting_Al1–C15_Å": 2.06, "bonded": "Al to 3 Al and 1 Ru; C to 1 Al (×3)"}, "top": {"eV_against_the_top_on_the_structures_mesh": 0.0, "parting_Al1–C15_Å": 3.58, "bonded": "Al to 2 Al and 2 Ru; C to 1 Al (×4)"}, "after": {"eV_against_the_top_on_the_structures_mesh": -0.73, "parting_Al1–C15_Å": 4.75, "bonded": "Al to 4 Al and 1 Ru; C to 1 Al (×5)"}}, "at_the_top": {"bonds_to_the_slab_Å": {"Al1–Al(s)": [2.37, 2.52], "Al1–Ru(s)": [2.97, 3.02], "C15–Al(s)": [2.04], "C28–Al(s)": [2.08], "C34–Al(s)": [2.14], "C36–Al(s)": [2.31]}, "own_bonds_Å": {"Al1–C2": 2.0, "C2–C5": 1.54, "C5–C7": 1.53, "C5–C11": 1.53, "C15–C18": 1.54, "C18–C20": 1.53, "C18–C24": 1.53, "C28–C30": 1.49, "C30–C32": 1.37, "C32–C34": 1.47, "Al1–C36": 2.14, "C28–C36": 1.57, "C34–C36": 1.58}, "bader_charge_e": -2.21, "bader_charges_e": {"Al1": 1.6, "C2": -0.67, "C5": 0.09, "C7": 0.02, "C11": 0.03, "C15": -0.62, "C18": 0.08, "C20": 0.01, "C24": 0.02, "C28": -0.54, "C30": -0.18, "C32": -0.14, "C34": -0.52, "C36": -0.91}, "work_function_eV": {"clean": 3.39, "with_it": 3.48}, "d_band_centre_of_the_bonded_atoms_when_clean_eV": -1.23, "largest_move_of_a_slab_atom_Å": 0.38, "wavenumbers_cm-1": "61i 34 46 50 54 73 93 106 112 125 129 149 155 199 222 229 237 237 243 269 295 297 312 345 367 369 374 404 422 526 541 550 582 618 641 667 718 763 803 805 811 830 871 881 894 900 926 926 935 937 944 971 988 993 993 1025 1045 1061 1068 1123 1125 1140 1147 1151 1171 1184 1207 1227 1268 1277 1301 1304 1305 1331 1337 1354 1360 1378 1380 1420 1425 1426 1430 1441 1445 1447 1449 1481 2656 2794 2859 2878 2890 2895 2899 2908 2918 2919 2925 2927 2955 2955 2971 2979 2984 2987 2993 2994 3000 3063 3084", "structure_Å": "Al1 0.00 0.00 1.60; C2 -0.94 -0.71 3.21; H3 -1.31 0.21 3.72; H4 -1.85 -1.27 2.92; C5 -0.13 -1.56 4.21; H6 0.82 -1.04 4.45; C7 0.23 -2.92 3.62; H8 -0.69 -3.48 3.34; H9 0.80 -3.54 4.33; H10 0.84 -2.81 2.70; C11 -0.90 -1.74 5.52; H12 -1.86 -2.26 5.34; H13 -0.33 -2.33 6.25; H14 -1.14 -0.77 5.98; C15 3.32 -1.08 2.40; H16 2.41 -0.53 2.72; H17 3.19 -2.10 2.82; C18 4.53 -0.42 3.08; H19 4.92 0.40 2.41; C20 5.68 -1.41 3.28; H21 6.58 -0.93 3.68; H22 5.38 -2.21 3.98; H23 5.96 -1.91 2.33; C24 4.18 0.23 4.42; H25 5.05 0.74 4.87; H26 3.83 -0.53 5.13; H27 3.38 0.97 4.31; C28 -0.23 2.90 2.15; H29 -1.05 2.67 2.85; C30 0.46 4.18 2.47; H31 -0.06 5.09 2.76; C32 1.83 4.04 2.43; H33 2.53 4.85 2.66; C34 2.25 2.69 2.04; H35 3.08 2.29 2.64; C36 0.93 1.84 2.18; H37 0.99 1.38 3.19; Ru(s) -1.04 0.87 -1.10; Ru(s) 1.04 -1.16 -0.93; Al(s) -1.25 -1.39 -0.09; Al(s) 1.27 1.19 -0.01; Al(s) 3.21 -1.19 0.37; Al(s) -0.99 3.01 0.22; Al(s) 3.13 3.00 0.12"}}, "notes": ["Whatever has over nine atoms other than H is in a wider cell than the rest. Each energy is taken against its own cell's clean slab.", "In RPBE the reactant lies above the free molecule at this structure, so that method's rates here mean little.", "No barrier was sought between the gas and its adsorbed state."], "notes_on_the_results": {"doubts": ["Al(CH3CH(CH2)CH3)2(Cp)* has a ring that lies on the slab, and holds its Al by only one carbon, so it's well on the way to splitting."]}, "run_times": ["a search for a fragment's poses with the learned potential PET-MAD (163 atoms): 1,647 s on 16 vCPUs (Intel Xeon).", "a search for a step's saddles with the learned potential PET-MAD (163 atoms): 4,145 s on 16 vCPUs (AMD EPYC).", "rev-vdW-DF2 search for a saddle and its ends in our DFT code, with the learned potential PET-MAD choosing the steps, 2 runs (163 atoms): 1,336 to 7,080 s each on 16 vCPUs (AMD EPYC, Intel Xeon).", "rev-vdW-DF2 relaxation of a slab in our DFT code (126 atoms): 84 s on 16 vCPUs (AMD EPYC).", "rev-vdW-DF2 single point on a slab in our DFT code, with a search for lower electronic states, 3 runs (126 to 163 atoms): 59 to 990 s each on 16 vCPUs (AMD EPYC, Intel Xeon).", "r²SCAN+rVV10 single point on a slab in our DFT code, with a search for lower electronic states, 2 runs (126 to 163 atoms): 273 to 343 s each on 16 vCPUs (AMD EPYC, Intel Xeon).", "optB88-vdW single point on a slab in our DFT code, with a search for lower electronic states, 2 runs (126 to 163 atoms): 99 to 100 s each on 16 vCPUs (AMD EPYC).", "RPBE single point on a slab in our DFT code, with a search for lower electronic states, 2 runs (126 to 163 atoms): 68 to 80 s each on 16 vCPUs (AMD EPYC).", "searches for saddles and their ends with a learned potential, and not DFT (163 atoms): 46 s on one shared H100.", "rev-vdW-DF2 force constants of an adsorbate by finite differences in our DFT code, 7 runs (163 atoms): 875 to 1,543 s each on 16 vCPUs (AMD EPYC, Intel Xeon)."]}